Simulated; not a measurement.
{"formula": "Sr2FeO3F", "space_group": "P4/nmm", "property": "lattice thermal conductivity", "of": {"temperature_K": 300}, "method": {"name": "the phonons' Boltzmann equation by relaxation times, with three-phonon and isotope scattering but none by spins, and wave-like tunnelling between branches, on forces from r²SCAN+U", "program": "The DFT code and phono3py 4.13, with our own scripts for the force constants", "known_error": "In our tests near 300 K, some in PBEsol, crystals that were too anharmonic for this method or had imaginary modes came out at 0.3 to 4 times the measured value."}, "notes": ["An element's sites are numbered in the order in which the structure lists them.", "The remaining notes are on the crystal's structure and ground state.", "In our tests on oxides, the gap in r²SCAN with a U missed measured ones by 0.5 eV on average, and was about as often too wide as too narrow.", "r²SCAN+U can choose the wrong magnetic order, or give one to a crystal that really has none."], "caution": "Some of these results are doubtful; see the notes after them.", "structure": {"origin_choice": 2, "cell": {"a": 3.865, "c": 13.154}, "sites": [["Sr", "2c", 0.25, 0.25, 0.1045], ["Sr", "2c", 0.25, 0.25, 0.3771], ["Fe", "2c", 0.25, 0.25, 0.7719], ["O", "2c", 0.25, 0.25, 0.9174], ["O", "4f", 0.75, 0.25, 0.2544], ["F", "2c", 0.25, 0.25, 0.5658]], "relaxed_in": "r²SCAN+U (U = 2.5 eV on Fe)", "starting_structure": "a measured one from the Crystallography Open Database"}, "values": {"conductivity_W_per_m_K": null}, "ground_state": {"method": "r²SCAN+U", "program": "dft", "energy_above_hull_meV_per_atom": 3, "magnetic_order": "antiferromagnetic"}, "notes_on_the_results": {"notes": ["The conductivity isn't settled, since the fitted force constants give imaginary phonons, among them one of 4i cm⁻¹ at M (in the Brillouin zone of P4/nmm), moving the atoms mostly perpendicular to c, with 64% of its kinetic energy on F, 21% on Sr (20% on Sr2) and 14% on O, which may be the fit's error or a real instability.", "With the imaginary modes simply left out, phono3py gives 1.9 W/(m K) at 300 K, as a mean over directions, with principal values from 1.1 to 2.3. That is by relaxation times and tunnelling, and without four-phonon scattering. It may be far off, and counts as no value. In our test in DFT, five real crystals with modes of up to 110i cm⁻¹ came out at 0.3 to 1.9 times their measured conductivities.", "The forces are those of the antiferromagnetic state that was calculated, at 0 K. Its spins then have less symmetry than the crystal, so the fit averages the force constants over their domains, and misses the harmonic forces by 0.9%. Heat that the spins carry is left out, and so is their scattering of phonons. That scattering would lower the lattice's part, above all where the spins are disordered. In our test at 300 K, MnF₂, MnO and MnTe, and NiO and Fe₂O₃ with a U, came out at 0.7 to 1.4 times their measured conductivities, but Cr₂O₃ at 3.4 times.", "Its harmonic spectrum, by frozen waves, leaves it unsettled whether any mode is imaginary. The lowest came out at 9i cm⁻¹ at M."]}, "run_times": {"this_property": ["Drawing of randomly displaced supercells: 2 s on 4 vCPUs (AMD EPYC).", "r²SCAN+U single point, 42 runs (spin-polarised): from 11 s (84 atoms, 2 k-points) to 2.5 min (140 atoms, 2×2×2 k-mesh) on 16 vCPUs (AMD EPYC), summing to 27 min.", "PBEsol+U single point (28 atoms, 32 k-points, spin-polarised): 18 s on 4 vCPUs (AMD EPYC).", "PBEsol+U single point (28 atoms, 100 k-points, spin-polarised): 13 s on 16 vCPUs (AMD EPYC).", "PBEsol+U relaxation (28 atoms, 32 k-points, spin-polarised, 8 steps): 16 s on 16 vCPUs (AMD EPYC).", "PBEsol+U single point with band energies, 2 runs (28 atoms, 100 k-points, spin-polarised): 15 s (bands at 12 k-points) and 24 s (bands at 39 k-points) on 16 vCPUs (AMD EPYC).", "PBEsol+U DFPT permittivity and Born charges with their ground state (28 atoms, 36 k-points, 48-point k-mesh for the field's response in a reduced basis, spin-polarised): 4.3 min on 16 vCPUs (AMD EPYC).", "phono3py, harmonic phonons, after a fit of force constants to given forces (14 atoms, 507 q-points): 30 s on 16 vCPUs (AMD EPYC).", "phono3py, phonon Boltzmann transport by relaxation times with three-phonon scattering, after a fit of force constants to given forces (14 atoms, 507 q-points): 91 s on 16 vCPUs (AMD EPYC).", "Together these used 9.3 vCPU-hours."]}}